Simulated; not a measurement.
{"material": "amorphous Sb₂₀Se₈₀", "family": "infrared chalcogenide glasses", "design": {"base": "Se", "second": "Sb", "second_percent": 20, "third": null, "third_percent": 0, "fourth": null, "fourth_percent": 0}, "nominal_atomic_percent": {"Sb": 20.0, "Se": 80.0}, "method": "One cell of this glass. A learned potential (a NEP) made a melt of about 100 atoms at 1400 K. The DFT code then cooled it on r²SCAN+rVV10's own forces, from 1200 to 300 K at 14 K/ps under 0.3 GPa, at Γ, with large-core PAW datasets, a cutoff of 300 eV, a smearing of 0.15 eV, steps of 10 fs and a loose convergence of the electrons. It then relaxed the atoms and the volume at 0 K, with its usual datasets. One cell's values scatter about the glass's. The load was chosen to bring six trial glasses near their measured densities when a learned potential cooled them. So fast a quench leaves more disorder than a real glass has, and the composition may really crystallise or unmix. The DFT code calculated the cells in r²SCAN+rVV10 at Γ, without spin. A cell counts as relaxed if no force is over 0.15 eV/Å. A learned potential proposes how the ions follow a strain or a field, and directions in which it slides are pinned. That can leave one cell's modulus a fifth too high. The moduli are Voigt's averages, an upper bound. Neighbours are counted within 0.4 Å of the sum of their covalent radii but not across four-membered rings, and their means are over the atoms. The mean bond length averages each kind of bond's median. The formation energy is from the elements' crystals, in the same build and at the same cutoff but on their own k-meshes, with no correction. The electrons' responses are plain r²SCAN's. ε∞ and the Born charges are by perturbation theory, on a shifted 2×2×2 mesh. The spectrum is the DFT code's, of independent electrons on a 2×2×2 mesh, with the empty bands raised by HSE06's shift. Tauc's line is fitted where α is 100,000 to 400,000 per cm. The index is at 1550 nm, from that spectrum alone. The index leaves out the defects' absorption, below the Tauc gap or under 0.25 eV in r²SCAN. From that cut up to the foot of the range of Tauc's fit, or to 0.2 eV above the cut if that is higher, ε₂ is capped by a curve of Tauc's form, (1 − cut/E)², which is scaled to meet the spectrum there, so that ε₂ falls to zero with no step. That shape is a choice. The cut, and the share of ε₂ that the cap keeps, are the whole glass's. A nearly gapless cell's index can be a fifth from the others'. In plain r²SCAN this cell's gap is 0.62 eV at Γ, but 0.50 eV on the spectrum's mesh, so a gap at Γ overstates its band gap.", "check_against_measurements": "None of these values has been checked against measurements.", "atoms_in_the_cell": {"Sb": 20, "Se": 80}, "density_g_per_cm3": 4.815, "youngs_modulus_gpa": null, "mean_coordination": 2.34, "mean_bond_length_angstrom": 2.533, "formation_energy_ev_per_atom": -0.04, "static_dielectric_constant": 17.02, "refractive_index": 2.99, "tauc_gap_ev": 1.409, "bulk_modulus_gpa": null, "shear_modulus_gpa": null, "electronic_dielectric_constant": 9.707, "hse06_gap_between_levels_at_gamma_ev": 0.975, "failures": [], "structure_relaxed_by_dft": {"cubic_cell_side_angstrom": 14.452, "positions_angstrom": {"Sb": [[10.349, 2.6, 6.325], [7.734, 11.355, 0.294], [13.26, 8.385, 10.931], [8.519, 0.037, 8.176], [9.675, 0.416, 11.615], [4.049, 0.215, 3.271], [13.885, 3.398, 4.997], [1.499, 10.367, 1.98], [1.177, 9.963, 6.199], [5.529, 5.351, 0.086], [2.897, 5.388, 9.855], [2.015, 11.556, 11.62], [0.59, 6.984, 0.078], [4.844, 8.924, 10.607], [14.323, 6.495, 7.36], [10.625, 5.153, 9.683], [5.787, 11.736, 8.732], [10.157, 7.267, 13.394], [0.693, 0.663, 12.164], [0.974, 0.221, 7.563]], "Se": [[3.382, 10.812, 9.259], [4.987, 8.769, 6.161], [6.484, 9.209, 7.934], [9.672, 2.222, 8.969], [13.585, 5.591, 1.907], [11.762, 10.303, 12.034], [1.966, 13.851, 10.231], [1.067, 4.393, 2.409], [9.548, 4.785, 12.439], [6.376, 11.179, 3.811], [2.989, 13.133, 6.831], [14.093, 8.303, 4.815], [10.652, 3.462, 3.758], [3.112, 2.094, 4.896], [3.984, 2.319, 11.95], [4.416, 7.057, 1.799], [6.228, 14.213, 4.692], [8.54, 11.711, 6.294], [2.95, 3.024, 8.659], [3.504, 9.057, 12.902], [1.288, 2.704, 0.708], [12.926, 1.248, 10.78], [6.531, 10.895, 11.062], [12.905, 0.736, 2.357], [4.456, 3.208, 1.151], [1.622, 8.134, 3.545], [1.873, 8.067, 7.834], [1.649, 13.397, 1.47], [11.077, 0.029, 6.012], [10.69, 1.491, 2.53], [5.193, 3.461, 8.104], [12.815, 12.283, 11.424], [10.608, 6.27, 1.307], [10.818, 5.318, 6.84], [9.816, 12.93, 4.773], [4.032, 12.539, 13.036], [3.909, 5.456, 3.428], [1.304, 4.942, 5.88], [13.988, 11.601, 3.32], [14.29, 10.898, 8.229], [13.008, 6.575, 12.868], [6.759, 5.489, 10.804], [10.952, 7.736, 9.878], [6.32, 0.29, 9.744], [10.336, 13.495, 13.797], [14.27, 9.457, 0.213], [10.104, 10.26, 7.473], [9.017, 10.376, 2.375], [11.147, 9.797, 1.482], [2.731, 12.781, 4.494], [5.126, 5.573, 6.983], [7.7, 2.73, 6.068], [12.882, 2.645, 7.299], [12.963, 3.383, 11.81], [8.481, 6.595, 2.272], [11.254, 3.502, 13.471], [8.146, 5.678, 8.949], [0.952, 1.17, 4.846], [14.355, 12.81, 13.252], [7.296, 7.698, 11.646], [7.08, 0.004, 11.965], [10.524, 7.99, 4.511], [5.606, 2.267, 13.705], [8.358, 13.869, 0.611], [9.805, 12.984, 9.834], [13.449, 12.93, 7.387], [0.293, 5.406, 9.774], [12.318, 11.866, 1.701], [7.369, 4.589, 1.819], [6.417, 8.859, 4.323], [1.974, 7.568, 11.849], [5.852, 5.152, 4.766], [13.576, 1.892, 0.378], [3.009, 4.47, 12.295], [2.978, 14.3, 14.197], [9.208, 6.901, 6.035], [5.462, 11.406, 1.636], [11.604, 9.726, 5.859], [7.323, 1.73, 3.998], [7.548, 7.653, 14.029]]}}, "notes_on_the_results": {"why_null": "Values of youngs_modulus_gpa, bulk_modulus_gpa and shear_modulus_gpa that aren't known to be sound are left out."}, "run_times": ["melt and quench on a learned NEP in LAMMPS, and an anneal on PET-MAD-S 1.6, of which only 4 hot melts are used here, 6 runs (100 atoms): 1,118 to 1,157 s each on 4 vCPUs (AMD EPYC).", "r²SCAN+rVV10 dynamics in the DFT code, for one of a quench's four stages, 15 runs (100 atoms): 151 to 247 s each on one H200.", "r²SCAN+rVV10 relaxation, 4 runs (100 atoms): 155 to 391 s each on 8 vCPUs (AMD EPYC, Intel Xeon).", "r²SCAN optical spectrum and HSE06 levels in the DFT code, 4 runs (100 atoms): 187 to 225 s each on 16 vCPUs (AMD EPYC, Intel Xeon).", "r²SCAN+rVV10 dynamics in the DFT code, for one of a quench's four stages (100 atoms): 180 s on one H100.", "r²SCAN+rVV10 elastic constants in the DFT code, with the ions' moves proposed by the learned potential PET-MAD-S 1.6, 4 runs (100 atoms): 262 to 551 s each on 16 vCPUs (AMD EPYC, Intel Xeon).", "r²SCAN response to a field in the DFT code, 4 runs (100 atoms): 523 to 1,257 s each on 16 vCPUs (Intel Xeon).", "r²SCAN+rVV10 force constants in the DFT code, along moves proposed by the learned potential PET-MAD-S 1.6, 4 runs (100 atoms): 119 to 632 s each on 16 vCPUs (Intel Xeon)."]}